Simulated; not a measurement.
{"formula": "W2MoB", "space_group": "Cmcm", "property": "optical response and colour of a metal", "method": {"name": "r²SCAN", "program": "dft", "known_error": "In our tests on 21 metals, its reflectance near 633 nm missed the measured one by 4 percentage points in the median, but by 19 to 28 in copper, TiN and AuAl₂, and in an earlier test by 38 in VN."}, "notes": ["The spectrum is that of independent particles, without local fields or spin–orbit coupling. The free electrons' damping isn't calculated, but taken as 0.1 eV. The transitions between bands are smeared by 0.1 eV, and their lifetimes, which would smooth peaks and dips, are left out.", "A reflectance is a flat surface's at normal incidence, and the colour is that of its mirror reflection in daylight. They and ε are means over polarisations. The film is free-standing and has that mean ε, and the sunlight is AM1.5G. The sphere is far smaller than the wavelength, and a value for a range is a mean over photon energy.", "The lowest plasmon is taken as the first energy at which ε₁ rises through zero with an ε₂ under 2, or under 5 if that zero is sharp."], "values": {"unscreened_plasma_energy_of_free_electrons_eV": 4.43, "least_unscreened_plasma_energy_over_polarisations_eV": 3.98, "polarisation_of_plasmon_and_onset": "along c", "lowest_plasmon_eV": null, "interband_onset_eV": null, "reflectance_percent": {"450 nm": 54, "550 nm": 57, "633 nm": 58, "650 nm": 58}, "permittivity_at_633_nm": {"ε1": 4.4, "ε2": 29}, "interband_ε2": {"0.5 eV": 77, "0.75 eV": 56, "1 eV": 43, "1.25 eV": 36, "1.5 eV": 34, "2 eV": 29, "3 eV": 21, "5 eV": 15}, "colour_CIELAB": {"L*": 80, "a*": 0, "b*": 3, "C*": 3}, "sunlight_absorbed_by_an_opaque_piece_percent": 39, "daylight_through_a_10_nm_film_percent": 15, "width_of_hyperbolic_range_eV": 0.0, "absorption_of_a_small_sphere_in_water_um2_per_um3": {"400 to 700 nm": 10, "700 to 1350 nm": 3.8}, "mean_interband_ε2_from_800_to_2500_nm": 47}, "structure": {"cell": {"a": 3.136, "b": 9.236, "c": 7.323}, "sites": [["W", "8f", 0, 0.1444, 0.0573], ["Mo", "4c", 0, 0.4408, 0.25], ["B", "4c", 0, 0.7444, 0.25]], "relaxed_in": "r²SCAN", "starting_structure": "a calculated one from the Alexandria database"}, "ground_state": {"method": "r²SCAN", "program": "dft", "energy_above_hull_meV_per_atom": 112, "magnetic_order": "none"}, "notes_on_the_results": {"notes": ["The free electrons' plasma energy is 4.43 eV (4.1 along a, 4.0 along b and 5.1 along c). The plasmon is given for light polarised along c, where the crystal conducts best. That polarisation's ε₁ first rises through zero at 1.10 eV, but with an ε₂ of 36 that is too damped to count as a plasmon. That polarisation has no plasmon up to 24 eV.", "For light polarised along c, the ε₂ of the transitions between bands is already over 1 at 0.3 eV, the lowest energy that is looked at, so no onset is given.", "At 633 nm, by axis, ε is −0.57 + 29i along a, 11 + 34i along b and 3.1 + 26i along c. Depending on the polarisation, it reflects 60% along a, 58% along b and 56% along c, a contrast of 4 points.", "The absorption of a small sphere of it in water has no strong, clear peak between 0.5 and 5 eV, but rises to 35 μm² per μm³ by 5 eV. The sphere's plasmon needs ε₁ near −3.5 and a small ε₂.", "From 2.06 eV to 2.60 eV, ε₁ is negative for one polarisation and positive for another, and that is the widest of several such stretches. But to count as hyperbolic it has to be larger in size than ε₂ in both, and no such range is 0.05 eV wide. Within that stretch it comes nearest at 2.52 eV, where ε is −0.89 + 22i along a, 2.2 + 26i along b and 4.2 + 24i along c."]}, "run_times": {"this_property": ["r²SCAN single point with independent-particle optics (8 atoms, 576 k-points, 288-point k-mesh for the optics, 111 bands, k·p interpolation between the k-points): 1.7 min on 4 vCPUs (Intel Xeon)."]}}